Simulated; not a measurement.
{"formula": "Cu2MgSiSe2S2", "space_group": "Fmm2", "property": "point defect", "of": {"defect": "Li on Mg's site"}, "method": {"name": "r²SCAN supercell at one k-point, searched from several starting structures in PBEsol, corrected for its size, and set against HSE06's band edges", "program": "VASP 6.6.1, with our DFT code for the band edges and the permittivity, and pydefect 0.10.1 for the correction", "known_error": "Twenty-four acceptors' levels were 0.26 eV from measured ones on average, and mostly too deep; formation energies were 0.5 eV off for Schottky and Frenkel pairs, nearly all in halides, and a like calculation of neutral oxygen vacancies was 0.8 eV off."}, "notes": ["Charges from +1 to −1 were calculated, in a supercell of 48 atoms whose images lie 10.2 Å apart. There, at one mean-value k-point, away from Γ, VASP relaxed eight defect structures with PBEsol, and then, with r²SCAN, the best at each charge that the defect held. A relaxation stops, often at its first step in the second functional, once it is predicted to gain under 4 meV more in the first or 8 meV in the second, and that gain is counted. One that runs out of steps may have up to 50 meV left. The size correction (after Kumagai and Oba) uses a static permittivity of 8.5 to 8.9 by axis.", "The remaining notes are on the crystal's structure and ground state.", "r²SCAN puts Cu's and Ag's filled d levels too high, so such a compound's gap is typically 0.6 to 1.1 eV too narrow, and can close."], "caution": "Some of these results are doubtful; see the notes after them.", "structure": {"cell": {"a": 7.811, "b": 7.832, "c": 10.548}, "sites": [["Cu", "8b", 0.25, 0.25, 0], ["Mg", "4a", 0, 0, 0.2234], ["Si", "4a", 0, 0, 0.7328], ["Se", "8c", 0, 0.2318, 0.864], ["S", "8d", 0.2214, 0, 0.6101]], "relaxed_in": "r²SCAN", "starting_structure": "a calculated one from the Open Quantum Materials Database"}, "values": {"host_band_gap_eV": 2.41, "stable_charges": [0, -1], "transition_levels": [{"charges": "0/-1", "above_valence_band_eV": 0.14, "below_conduction_band_eV": 2.27, "kind": "shallow acceptor"}], "formation_energy_with_fermi_level_at_valence_band_top_eV": {"0": 0.65, "-1": 0.79}, "formation_energy_with_fermi_level_in_mid_gap_eV": -0.42, "growth_for_these_energies": {"favours_the_defect": "most", "chemical_potentials_from_elements_at_0_K_eV": {"Li": -1.97, "Mg": -2.5}, "in_equilibrium_with": ["the phases into which the crystal would decompose, in its place", "elemental Cu", "solid Mg₂SiS₄ from the Materials Project", "solid Cu₃SiS₄ from Alexandria", "solid Li₂MgSiS₄ from Alexandria"]}}, "ground_state": {"method": "r²SCAN", "program": "our DFT code", "energy_above_hull_meV_per_atom": 25, "magnetic_order": "none"}, "notes_on_the_results": {"notes": ["Aligned by the mean electrostatic potential, HSE06's valence-band top lies 0.67 eV below r²SCAN's, and its conduction-band bottom 0.07 eV above r²SCAN's, whose gap is 1.67 eV with the supercell's settings. Unless it is said below, a deep level stays put while those edges move, so its depth changes by that edge's shift.", "The level (0/−1) is shallow: no deeper state of its hole was found by a search that began in PBEsol, and a hydrogen-like model with a calculated band mass of 0.8 free-electron masses binds it by roughly 0.14 eV.", "At a charge of −1, it has 2 S at 2.45 Å and 2 Se at 2.53 Å, where Mg had 2 S at 2.48 Å and 2 Se at 2.57 Å.", "These energies put the crystal 25 meV per atom above its competing phases of other formulas, which is within the functional's error, so it is taken as level with them, which narrows the chemical potentials' range or fixes them.", "With the Fermi level less than 1.62 eV below the conduction-band bottom its energy is below zero, so it would form until it had pushed the Fermi level back.", "Only the nearest neighbours are listed, so longer bonds may be left out. HSE06 often makes so wide a gap too narrow, by a few tenths of an eV or, in the widest, by over 2 eV, so levels may lie further from one edge or both than is given, and one just inside the true gap may be missed. The edges' error also passes into the formation energies of charged states, and of those with a shallow or localised carrier."]}, "run_times": {"this_property": ["Our DFT code, r²SCAN single point (8 atoms, 4×4×4 k-mesh): 8 s on 4 vCPUs (AMD EPYC).", "Our DFT code, HSE06 single point with band energies (8 atoms, 4×4×4 k-mesh, bands at 3 k-points): 46 s on 16 vCPUs (AMD EPYC).", "Our DFT code, r²SCAN single point with band energies (8 atoms, 128 k-points, bands at 4 k-points): 9 s on 4 vCPUs (AMD EPYC).", "Our DFT code, r²SCAN DFPT Γ-point phonons, permittivity and Born charges with their ground state (8 atoms, 96 k-points, further k-points of its own for the field's response): 42 s on 16 vCPUs (AMD EPYC).", "pydefect, finite-size charge corrections, 7 runs: 3 s each on 4 vCPUs (AMD EPYC), summing to 21 s.", "Its runs, timed or not, include those on the perfect crystal, and any on an element, but not those behind its hull of competing phases."]}}